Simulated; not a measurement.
{"formula": "ZrNiPtAl", "space_group": "F-43m", "property": "orbital make-up of the electronic states", "method": {"name": "r²SCAN, with Löwdin's projections of the states", "program": "our DFT code", "known_error": "In our tests on 61 crystals, our DFT code and VASP agreed within 0.05 eV on a centre and 1 point on a share nine times in ten, but another choice of orbitals often changes a share by 10 to 60% of itself, and typically moves a centre by 0.1 eV, or by 0.3 for an early metal's d and 0.7 for a metal's p."}, "notes": ["Our DFT code projects the states on free atoms' orbitals, made orthogonal by Löwdin's method, and our own script averages over energy, so counts and shares are approximate.", "A shell's centre is the mean energy of the middle 80% of its filled states, over all its element's atoms, and its marks are the means around their 10% and 90% points. Its count includes its share of the bonds, so a formally empty shell has one too.", "Energies are from the Fermi level, and states are counted down to −12 eV, or −17 for Zr 4d and Al 3p. A shell may have gaps between its marks, so its centre is a mean and needn't be a level. Weight in a distant band can pull a mark far out, and the centre too.", "Densities of states are of both spins, and are converged to about 5%, except beside narrow peaks and in dips. Those at the Fermi level are averaged over about 0.1 eV, so beside a steep edge they take in its tail.", "The rest of the states lies in shells that aren't named, such as most elements' outer s, or in no orbital, as between the atoms. Most metals' empty p shells aren't projected on, so their neighbours' counts and shares take in part of that weight.", "These states are calculated without spin–orbit coupling, which would split Pt 5d."], "values": {"filled_shells": {"Zr 4d": {"electrons_per_atom": 3.1, "centre_eV": -3.33, "lower_mark_eV": -6.1, "upper_mark_eV": -0.6}, "Ni 3d": {"electrons_per_atom": 8.9, "centre_eV": -1.84, "lower_mark_eV": -3.1, "upper_mark_eV": -0.7}, "Pt 5d": {"electrons_per_atom": 8.9, "centre_eV": -4.41, "lower_mark_eV": -5.7, "upper_mark_eV": -2.3}, "Al 3p": {"electrons_per_atom": 2.5, "centre_eV": -3.72, "lower_mark_eV": -6.3, "upper_mark_eV": -0.8}}, "states_at_the_fermi_level_per_eV_per_atom": 0.66, "mean_states_per_eV_per_atom_in_ranges_from_the_fermi_level": {"−1.5 to 0 eV": 0.58, "−0.3 to 0 eV": 0.64, "0 to 0.3 eV": 0.7, "0 to 1.5 eV": 0.4}, "shares_at_the_fermi_level_percent": {"Ni 3d": 34, "Zr 4d": 29, "Al 3p": 14, "Pt 5d": 13, "the rest": 9}, "states_at_the_fermi_level_per_eV_per_atom_of_its_element": {"Zr 4d": 0.77, "Ni 3d": 0.9, "Pt 5d": 0.34, "Al 3p": 0.38}}, "structure": {"cell": {"a": 6.287}, "sites": [["Zr", "4a", 0, 0, 0], ["Ni", "4c", 0.25, 0.25, 0.25], ["Pt", "4d", 0.75, 0.75, 0.75], ["Al", "4b", 0.5, 0.5, 0.5]], "relaxed_in": "r²SCAN", "starting_structure": "a calculated one from the Open Quantum Materials Database"}, "ground_state": {"method": "r²SCAN", "program": "our DFT code", "energy_above_hull_meV_per_atom": 102, "magnetic_order": "none"}, "notes_on_the_results": {"notes": ["Within 1.5 eV of the Fermi level the density of states, per eV and atom and averaged over about 0.1 eV, is highest (1.19) at −0.75 eV. It stays above half of that from −0.88 to +0.28 eV. Within 1.5 eV of the Fermi level it is lowest (0.100) at −1.10 eV."]}, "run_times": {"this_property": ["Our DFT code, r²SCAN single point with density of states (4 atoms, 10×10×10 k-mesh, 18×18×18 k-mesh for the density of states): 23 s on 4 vCPUs (Intel Xeon)."]}}